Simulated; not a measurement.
{"formula": "Cr2S3", "space_group": "R-3", "property": "effective masses", "method": {"name": "r²SCAN without spin–orbit coupling or phonons, as the bare bands' conductivity masses, averaged over each edge's carriers at 300 K", "program": "The DFT code and BoltzTraP2 26.3.1", "known_error": "We have no test on magnets, whose masses depend strongly on the functional."}, "notes": ["A carrier's mass is the harmonic mean over directions.", "The distance to the next band is the least at one k-point, among the states within 0.1 eV of the edge.", "A density-of-states mass is that of one band with both spins which would hold as many carriers.", "The moments are held in their order, which a real crystal may have lost at 300 K. Another order, even of nearly the same energy, can halve or double a heavy mass.", "The remaining notes are on the crystal's structure and ground state.", "r²SCAN can choose the wrong magnetic order, or give one to a crystal that really has none."], "caution": "Some of these results are doubtful; see the notes after them.", "values": {"electron_mass_mₑ": 1.0, "electron_masses_by_direction_mₑ": {"in the ab plane": 1.6, "along c": 0.62}, "electron_density_of_states_mass_mₑ": 1.2, "effective_density_of_conduction_states_at_300_K_per_cm3": 3.2e+19, "conduction_bottom_at": "Γ", "distance_to_the_next_conduction_band_of_its_spin_eV": 0.0, "distance_to_the_conduction_bottom_of_the_other_spin_eV": 0.53, "hole_mass_mₑ": 1.2, "hole_masses_by_direction_mₑ": {"in the ab plane": 1.2, "along c": 1.1}, "hole_density_of_states_mass_mₑ": 1.5, "effective_density_of_valence_states_at_300_K_per_cm3": 4.8e+19, "valence_top_at": "Γ", "distance_to_the_next_valence_band_of_its_spin_eV": 0.0, "distance_to_the_valence_top_of_the_other_spin_eV": 0.06}, "structure": {"cell": {"a": 5.957, "c": 16.807}, "sites": [["Cr", "3a", 0, 0, 0], ["Cr", "3b", 0, 0, 0.5], ["Cr", "6c", 0, 0, 0.1735], ["S", "18f", 0.0058, 0.3247, 0.0867]], "relaxed_in": "r²SCAN", "starting_structure": "a calculated one from the Materials Project"}, "ground_state": {"method": "r²SCAN", "program": "dft", "energy_above_hull_meV_per_atom": 0, "magnetic_order": "ferrimagnetic", "kind_of_order_is_decided_in_this_method": false}, "notes_on_the_results": {"notes": ["Two bands of one spin meet at the conduction bottom.", "The remaining notes are on the crystal's structure and ground state.", "The magnetic order is undecided, since the runs disagree on how the lowest states rank. Its opposed Cr moments are equal, as in an antiferromagnet, and it counts as ferrimagnetic only because no symmetry relates their sites.", "Against the structure on which the magnetic orders were first compared, the lowest one's relaxation strains the crystal by up to 1.1% and shifts atoms by up to 0.08 Å.", "Without a U, the gap in r²SCAN of a compound with moments on an open d shell can be several times too narrow."]}, "run_times": {"this_property": ["r²SCAN single point with band energies, 5 runs (10 atoms, 6×6×6 k-mesh, spin-polarised): from 12 s (bands at 60 k-points) to 38 s (bands at 290 k-points) on 16 vCPUs, summing to 2.0 min.", "BoltzTraP2, band interpolation and Boltzmann transport (10 atoms, 8 bands, 583 irreducible k-points): 8 s on 4 vCPUs (AMD EPYC).", "Together these used 33 vCPU-minutes."]}}